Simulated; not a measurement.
{"material": "amorphous SiO₂/largely crystalline HfO₂ with an oxide layer of 75% Ac and 25% Y", "family": "dipole layers between amorphous silica and largely crystalline hafnia", "design": {"dopant": "Y", "codopant": "Ac", "share": 75}, "added_cations_1e14_per_cm2": {"Ac": 5.44, "Y": 1.81}, "method": "Learned potentials made this structure. NEP89 quenched the two films, and PET-MAD relaxed them, and then, with every mass set to 25 u, melted the middle of the stack at 5000 K, held it at 3200 K for 4.5 ps, cooled it to 1400 K in 9 ps and then to 100 K, and relaxed it. r²SCAN at 500 eV (PAW, Γ point, dipole correction) then relaxed it for up to 12 steps, towards 0.12 eV/Å. Atoms tagged 0 stayed where the potentials put them, and those tagged 2 moved as one body. The undoped stacks' and crystalline oxides' values were calculated beforehand in the DFT code, with the same PAW files. A threshold shift is the vacuum step of a blank, which is the same stack with a layer of HfO₂, less this stack's.", "check_against_measurements": "This method missed its check: for six elements, differences between mean shifts were 0.32 V off, where 0.25 was allowed and predicting no change gives 0.44. That supports a large change's direction, and not its size. The other quantities are unchecked. No measured shift was compared for Ac. Measured with Y alone, in other stacks: −0.14 V for 0.1 nm of its oxide, and −0.22 V for 0.7 nm (Zheng et al., IEEE Transactions on Electron Devices, 2022).", "limits": "There is no silicon channel, gate metal or fixed charge, and the layer was put at the interface by hand. The potentials have no explicit long-range electrostatics. PET-MAD's energies favour large dipoles more than r²SCAN's do, so it probably exaggerates differences between layers. The slab's free faces can set its gap. The melt's height is fixed by an assumed volume for each oxide, which the added thickness mostly repeats.", "note": "This is one small glass. Its step scatters from glass to glass by 0.6 to 1.2 V, depending on the layer, so only the mean of many is a prediction. A state's shares are as the DFT code divides it among the atoms, and another division would give other shares.", "zero_of_the_shifts": "The blank only adds HfO₂ to HfO₂, which should shift nothing, yet its vacuum step lies 0.26 ± 0.05 V from that of the stack with no layer, for an unknown cause. So the zero of these shifts is unsure by about that much, and those from the blank were mostly more negative than the measured ones.", "threshold_shift_of_all_cells_V": {"mean": -0.555, "standard_error": 0.07, "cells": 128, "mean_from_the_stack_with_no_layer": -0.291}, "r2SCAN": {"vacuum_step_hafnia_less_silica_eV": -1.004, "slab_gap_eV": 4.117, "highest_filled_state_shares": {"O": 0.93, "Si": 0.0, "Hf": 0.06, "Ac": 0.01, "Y": 0.0}, "lowest_empty_state_shares": {"O": 0.4, "Si": 0.0, "Hf": 0.59, "Ac": 0.0, "Y": 0.0}, "threshold_shift_V": -0.821, "largest_force_left_eV_per_angstrom": 0.054, "dopants": {"Ac": {"effective_coordination_number": 6.07, "oxygen_bond_angstrom": 2.569, "share_of_its_oxygens_on_Si": 0.4, "share_of_its_oxygens_on_Hf": 0.73}, "Y": {"effective_coordination_number": 5.29, "oxygen_bond_angstrom": 2.274, "share_of_its_oxygens_on_Si": 0.45, "share_of_its_oxygens_on_Hf": 0.45}}, "Si_O_Si_bridges": 42, "oxygens_on_one_Si": 12, "O_O_bonds": 0}, "structure_from_the_learned_potentials": {"cell_angstrom": [10.5, 10.5, 30.0], "elements": "O Si O O O O O O Si Si O O O Si O O O Si O O Si O O O Si Si O Si Si Si Si O O O O O O Si Si O Si O Si O O O O O Si Si O O O Si O O O Si O O Si O Si O O Si Si O O O O O Hf O O O Hf O O O O O O O O O Hf O Hf O O O O O O O Hf O O O O O Hf O Hf O O O Hf O Hf Hf Hf O O O Hf O Hf Hf O O O Hf Hf O Hf O Hf O O Hf O O O Hf O Hf Hf Hf O Hf O O O Ac O O O Ac O Ac O Y O Ac Ac Y O Ac O O O O", "tags": "11000011000111110101000110110001100010001001010111000100100101010110100021211122221122221212212211122111121222221212111121122122212211111212211111111111111111111111", "positions_angstrom": [[1.382, 4.475, 11.276], [0.689, 1.283, 9.563], [7.84, 9.416, 5.939], [8.157, 5.403, 7.728], [1.144, 0.239, 6.185], [3.814, 4.537, 5.926], [7.379, 8.829, 10.397], [6.948, 0.936, 9.888], [5.002, 1.686, 6.461], [2.759, 5.348, 6.888], [5.724, 2.92, 5.715], [5.235, 8.346, 15.793], [5.089, 9.952, 10.763], [6.3, 9.032, 14.729], [2.043, 2.385, 12.764], [5.857, 1.168, 12.814], [7.448, 3.324, 9.236], [1.726, 5.007, 15.412], [1.737, 1.59, 8.307], [0.866, 0.041, 13.305], [8.158, 5.497, 6.1], [0.932, 2.723, 5.987], [3.029, 6.828, 6.307], [9.429, 4.901, 10.074], [8.62, 8.635, 11.463], [9.995, 9.21, 8.991], [9.916, 8.596, 10.465], [10.363, 3.98, 11.059], [6.322, 9.556, 6.505], [4.019, 7.942, 6.923], [8.679, 4.283, 8.778], [5.216, 5.565, 10.293], [0.102, 5.054, 15.761], [1.177, 5.092, 6.787], [6.14, 9.698, 8.123], [0.122, 8.522, 5.942], [9.571, 3.849, 12.453], [4.744, 5.787, 8.785], [5.435, 4.437, 6.17], [9.903, 0.354, 9.04], [2.317, 3.97, 12.526], [5.652, 0.36, 5.844], [0.051, 3.935, 6.565], [3.405, 0.098, 12.624], [9.838, 3.474, 7.96], [5.23, 2.925, 10.434], [8.956, 8.503, 7.978], [1.578, 0.648, 10.766], [1.943, 0.769, 12.377], [6.21, 2.297, 9.323], [4.578, 7.365, 8.359], [5.369, 8.294, 6.091], [9.338, 4.465, 5.611], [4.983, 10.386, 12.365], [8.583, 6.984, 5.7], [2.973, 9.179, 6.832], [10.376, 2.487, 10.361], [1.333, 9.26, 6.789], [5.412, 1.902, 8.006], [3.859, 4.283, 12.19], [9.041, 8.372, 6.356], [5.597, 9.135, 13.265], [1.845, 1.586, 6.688], [2.55, 6.184, 16.13], [5.596, 4.886, 7.732], [5.235, 4.297, 11.346], [6.349, 9.884, 9.737], [3.397, 1.702, 6.278], [8.681, 9.954, 12.429], [3.217, 5.222, 8.471], [0.969, 8.95, 8.346], [6.674, 5.241, 5.471], [6.43, 7.661, 24.103], [6.017, 9.997, 18.242], [10.386, 5.923, 24.476], [2.167, 7.547, 20.026], [7.521, 7.51, 20.342], [9.271, 2.582, 20.773], [2.328, 9.419, 24.523], [5.133, 9.41, 24.472], [2.647, 4.163, 22.699], [10.427, 4.174, 22.513], [0.645, 9.593, 19.483], [4.374, 1.265, 16.037], [2.329, 5.913, 24.517], [7.902, 0.664, 22.712], [6.428, 0.662, 24.099], [7.574, 9.415, 24.529], [8.048, 2.737, 18.967], [10.433, 0.666, 22.516], [7.766, 2.845, 14.396], [10.379, 2.426, 24.467], [2.652, 0.664, 22.708], [7.815, 5.645, 16.187], [5.183, 7.656, 22.514], [7.905, 7.668, 22.718], [4.594, 9.973, 16.952], [5.975, 6.335, 19.96], [4.171, 1.1, 18.649], [5.176, 4.16, 22.507], [2.322, 2.418, 24.518], [4.2, 7.629, 18.28], [5.468, 0.416, 20.2], [6.14, 8.965, 20.528], [3.561, 2.74, 17.239], [10.435, 7.68, 22.523], [7.284, 1.151, 19.997], [7.899, 4.17, 22.706], [3.767, 5.913, 22.99], [7.57, 2.415, 24.518], [9.017, 5.918, 23.002], [1.179, 4.167, 24.096], [4.918, 4.202, 20.336], [5.182, 0.657, 22.511], [6.52, 3.941, 19.166], [5.132, 5.906, 24.468], [4.272, 7.673, 20.252], [3.656, 9.716, 20.626], [0.246, 7.754, 20.383], [9.467, 6.189, 17.178], [5.128, 2.414, 24.465], [2.185, 3.55, 15.984], [9.536, 1.117, 18.469], [1.185, 7.668, 24.106], [1.179, 0.667, 24.101], [3.739, 5.778, 20.935], [3.768, 9.414, 22.995], [7.575, 5.912, 24.527], [9.012, 2.419, 22.993], [9.159, 6.298, 20.87], [10.384, 9.426, 24.487], [3.763, 2.414, 22.988], [8.132, 7.43, 18.429], [7.542, 2.057, 17.104], [0.306, 6.483, 18.751], [2.317, 0.372, 19.206], [4.294, 2.381, 20.877], [6.425, 4.163, 24.095], [9.884, 0.618, 20.366], [9.021, 9.419, 23.007], [2.653, 7.666, 22.711], [6.338, 2.129, 15.555], [1.789, 1.904, 17.889], [1.193, 1.557, 20.376], [3.768, 4.195, 18.647], [10.348, 2.349, 16.341], [6.487, 0.001, 15.485], [9.586, 3.982, 18.263], [8.751, 7.376, 12.448], [0.764, 3.959, 20.086], [10.222, 7.833, 16.347], [8.14, 5.413, 13.699], [6.534, 4.382, 12.266], [9.882, 9.212, 14.234], [7.748, 8.356, 14.871], [8.056, 1.794, 12.243], [5.66, 5.911, 17.245], [1.996, 7.621, 17.667], [9.564, 0.259, 15.599], [8.249, 9.762, 17.321], [5.233, 3.693, 16.224], [1.879, 4.884, 13.796], [2.637, 9.709, 17.482], [9.064, 9.191, 20.828]]}, "structure_after_r2SCAN": {"cell_angstrom": [10.5, 10.5, 30.0], "elements": "O Si O O O O O O Si Si O O O Si O O O Si O O Si O O O Si Si O Si Si Si Si O O O O O O Si Si O Si O Si O O O O O Si Si O O O Si O O O Si O O Si O Si O O Si Si O O O O O Hf O O O Hf O O O O O O O O O Hf O Hf O O O O O O O Hf O O O O O Hf O Hf O O O Hf O Hf Hf Hf O O O Hf O Hf Hf O O O Hf Hf O Hf O Hf O O Hf O O O Hf O Hf Hf Hf O Hf O O O Ac O O O Ac O Ac O Y O Ac Ac Y O Ac O O O O", "tags": "11000011000111110101000110110001100010001001010111000100100101010110100021211122221122221212212211122111121222221212111121122122212211111212211111111111111111111111", "positions_angstrom": [[1.392, 4.428, 11.127], [0.678, 1.278, 9.554], [7.84, 9.416, 5.939], [8.157, 5.403, 7.728], [1.144, 0.239, 6.185], [3.814, 4.537, 5.926], [7.294, 8.749, 10.347], [6.979, 0.919, 9.86], [5.002, 1.686, 6.461], [2.759, 5.348, 6.888], [5.724, 2.92, 5.715], [4.912, 8.036, 15.466], [5.038, 10.061, 10.692], [6.046, 8.776, 14.521], [2.001, 2.357, 12.674], [5.701, 1.116, 12.937], [7.448, 3.324, 9.236], [1.373, 4.847, 15.19], [1.737, 1.59, 8.307], [0.728, 0.051, 13.287], [8.158, 5.497, 6.1], [0.932, 2.723, 5.987], [3.029, 6.828, 6.307], [9.417, 4.911, 10.066], [8.555, 8.604, 11.401], [9.995, 9.21, 8.991], [9.879, 8.586, 10.442], [10.356, 3.959, 11.021], [6.322, 9.556, 6.505], [4.019, 7.942, 6.923], [8.679, 4.283, 8.778], [5.205, 5.532, 10.287], [-0.272, 4.951, 15.424], [1.177, 5.092, 6.787], [6.14, 9.698, 8.123], [0.122, 8.522, 5.942], [9.594, 3.788, 12.421], [4.744, 5.787, 8.785], [5.435, 4.437, 6.17], [9.903, 0.354, 9.04], [2.272, 3.937, 12.419], [5.652, 0.36, 5.844], [0.051, 3.935, 6.565], [3.288, 0.032, 12.583], [9.838, 3.474, 7.96], [5.204, 2.868, 10.404], [8.956, 8.503, 7.978], [1.524, 0.6, 10.746], [1.838, 0.734, 12.368], [6.224, 2.278, 9.314], [4.578, 7.365, 8.359], [5.369, 8.294, 6.091], [9.338, 4.465, 5.611], [4.86, 10.356, 12.318], [8.583, 6.984, 5.7], [2.973, 9.179, 6.832], [10.346, 2.48, 10.306], [1.333, 9.26, 6.789], [5.412, 1.902, 8.006], [3.833, 4.242, 12.157], [9.041, 8.372, 6.356], [5.435, 8.998, 13.031], [1.845, 1.586, 6.688], [2.228, 5.932, 16.01], [5.596, 4.886, 7.732], [5.207, 4.239, 11.315], [6.329, 9.886, 9.729], [3.397, 1.702, 6.278], [8.557, 9.929, 12.332], [3.217, 5.222, 8.471], [0.969, 8.95, 8.346], [6.674, 5.241, 5.471], [5.998, 7.478, 23.758], [5.539, 9.755, 17.973], [9.954, 5.739, 24.132], [1.684, 7.474, 19.742], [7.049, 7.324, 20.068], [8.826, 2.396, 20.448], [1.896, 9.235, 24.179], [4.701, 9.227, 24.128], [2.215, 3.98, 22.355], [9.995, 3.991, 22.168], [0.119, 9.397, 19.013], [3.97, 0.974, 15.695], [1.897, 5.729, 24.173], [7.47, 0.481, 22.367], [5.996, 0.478, 23.755], [7.142, 9.232, 24.184], [7.564, 2.542, 18.612], [10.001, 0.482, 22.171], [7.629, 2.689, 14.354], [9.947, 2.242, 24.122], [2.22, 0.48, 22.364], [7.376, 5.534, 16.034], [4.751, 7.472, 22.17], [7.473, 7.485, 22.374], [4.196, 9.676, 16.616], [5.517, 6.188, 19.558], [3.714, 0.902, 18.3], [4.744, 3.977, 22.162], [1.89, 2.234, 24.174], [3.727, 7.52, 17.935], [5.01, 0.237, 19.854], [5.706, 8.791, 20.247], [3.15, 2.462, 16.854], [10.003, 7.496, 22.179], [6.826, 0.964, 19.647], [7.467, 3.986, 22.362], [3.335, 5.729, 22.645], [7.138, 2.231, 24.173], [8.585, 5.735, 22.658], [0.747, 3.984, 23.751], [4.46, 4.019, 19.963], [4.75, 0.474, 22.167], [6.065, 3.776, 18.839], [4.7, 5.723, 24.124], [3.809, 7.52, 19.891], [3.224, 9.548, 20.289], [-0.262, 7.581, 20.016], [9.038, 5.975, 17.022], [4.696, 2.23, 24.12], [1.742, 3.337, 15.657], [9.115, 1.039, 18.156], [0.753, 7.485, 23.762], [0.747, 0.484, 23.756], [3.285, 5.607, 20.577], [3.336, 9.23, 22.65], [7.143, 5.728, 24.182], [8.58, 2.235, 22.648], [8.698, 6.081, 20.575], [9.952, 9.243, 24.142], [3.331, 2.231, 22.644], [7.959, 7.339, 18.286], [6.99, 1.795, 16.833], [-0.036, 6.162, 18.517], [1.851, 0.163, 18.777], [3.872, 2.198, 20.536], [5.993, 3.979, 23.75], [9.478, 0.458, 20.028], [8.589, 9.235, 22.662], [2.221, 7.483, 22.366], [5.931, 1.872, 15.145], [1.354, 1.678, 17.52], [0.782, 1.331, 20.03], [3.359, 3.951, 18.26], [9.877, 2.223, 15.989], [6.11, -0.282, 15.316], [9.086, 3.876, 17.911], [8.771, 7.363, 12.385], [0.318, 3.788, 19.752], [9.94, 7.606, 16.141], [8.079, 5.41, 13.667], [6.516, 4.261, 12.21], [9.717, 9.043, 14.113], [7.497, 8.125, 14.651], [8.022, 1.804, 12.208], [5.036, 5.659, 16.843], [1.491, 7.47, 17.366], [9.15, 0.077, 15.345], [7.861, 9.639, 17.126], [4.774, 3.413, 15.794], [1.754, 4.899, 13.61], [2.199, 9.513, 17.068], [8.636, 9.039, 20.532]]}, "run_times": ["melt and quench of 2 cells with the learned potential PET-MAD, 64 runs (164 atoms): 2,298 to 8,428 s each on 4 vCPUs (AMD EPYC, Intel Xeon).", "r²SCAN relaxation, 128 runs (164 atoms): 363 to 3,059 s each on 16 vCPUs (AMD EPYC, Intel Xeon).", "HSE06 single point, 4 runs (164 atoms): 1,008 to 1,417 s each on 16 vCPUs (AMD EPYC, Intel Xeon)."]}